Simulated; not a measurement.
{"formula": "LaInOSe2", "space_group": "Aem2", "property": "vacancy", "of": {"defect": "O vacancy", "charge": 0}, "method": {"name": "r²SCAN supercell, relaxed in a fixed cell", "program": "dft", "known_error": "In 25 pure metals the vacancy's energy was 0.3 eV from the measured one on average and up to 1.1 eV off, and O's in twelve oxides 0.8 eV and up to 1.9; no alloy or metallic compound was checked, and of magnetic compounds only two oxides, whose O vacancies were 0.3 and 0.9 eV too high."}, "notes": ["It is in a supercell of 80 atoms that repeats every 11.9 Å.", "In the compound the chemical potential of O is at most its element's, and wherever it is lower, the vacancy costs less by as much.", "Only the neutral defect was calculated, though in a crystal with a gap a charged one may cost less.", "The remaining notes are on the crystal's structure and ground state.", "The gap in r²SCAN is typically 20 to 30% too narrow, by our tests."], "values": {"formation_energy_with_its_atom_put_in_its_element_eV": 4.88, "the_same_with_no_atom_moved_eV": 6.19, "element_as": "O₂ molecules", "change_of_net_moment_muB": 0.0}, "structure": {"cell": {"a": 13.417, "b": 5.831, "c": 5.927}, "sites": [["La", "4c", 0.0899, 0.25, 0], ["In", "4c", 0.3907, 0.25, 0.4379], ["O", "4a", 0, 0, 0.2483], ["Se", "4c", 0.2059, 0.25, 0.5009], ["Se", "4c", 0.4134, 0.25, 0.9843]], "relaxed_in": "r²SCAN", "starting_structure": "a guess, made by putting other elements into another crystal's structure, and relaxing or resizing it with learned potentials"}, "ground_state": {"method": "r²SCAN", "program": "dft", "energy_above_hull_meV_per_atom": 0, "magnetic_order": "none"}, "notes_on_the_results": {"notes": ["Relaxing moves the nearest atoms: 4 La by 0.24 Å outwards on average.", "The crystal's gap in r²SCAN is 1.31 eV, and the vacancy leaves 2.0 electrons in levels about 0.2 eV under the conduction band. In so small a cell, the vacancy's energy can lie 0.5 eV from a lone one's.", "The vacancy is set against the supercell relaxed without it, which lies 0.07 eV under the undistorted crystal. A learned potential (PET-OMat) gave DFT its first guess, and found no other low minimum by pushing the atoms around this vacancy."]}, "run_times": {"this_property": ["The learned potential PET-OMat, relaxations of a supercell with a vacancy (79 atoms, 1 defect position): 62 s on 16 vCPUs (Intel Xeon).", "r²SCAN relaxation in a fixed cell, 2 runs (6 k-points): 84 s (80 atoms, 8 steps) and 2.2 min (79 atoms, 5 steps) on 16 vCPUs.", "r²SCAN single point, 5 runs: from 35 s (79 atoms, 6 k-points) to 85 s (79 atoms, 6 k-points, spin-polarised) on 16 vCPUs (AMD EPYC), summing to 4.9 min.", "r²SCAN single point, 2 runs (10 atoms): 12 s (48 k-points) and 13 s (96 k-points) on 4 vCPUs.", "Together these used 2.6 vCPU-hours.", "Its runs, timed or not, include those on the perfect crystal, but not any shared ones behind its element's energy."]}}